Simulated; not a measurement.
{"formula": "La6Ge2AsTe3", "space_group": "C2/m", "property": "plasma frequency and Fermi velocity", "method": {"name": "r²SCAN+rVV10", "program": "The DFT code and BoltzTraP2 26.3.1", "known_error": "In our tests on 28 metals, its plasma frequencies missed the measured ones by 13% in the median and were mostly too high, most of all in the magnets Fe and FeSn, at 1.7 and 2.6 times the measured."}, "notes": ["BoltzTraP2 interpolated the bands from 1171 irreducible k-points. The sums over the Fermi surface are at 300 K, without spin–orbit coupling. The plasma frequency is Drude's, unscreened. All electrons are taken to have one mean free path λ, which isn't calculated. Correlations that make electrons heavier are left out."], "structure": {"cell": {"a": 19.699, "b": 4.467, "c": 9.058, "beta": 104.38}, "sites": [["La", "4i", 0.162, 0, 0.0986], ["La", "4i", 0.1723, 0, 0.5691], ["La", "4i", 0.4933, 0, 0.7626], ["Ge", "4i", 0.3343, 0, 0.6688], ["As", "2a", 0, 0, 0], ["Te", "2c", 0, 0, 0.5], ["Te", "4i", 0.3343, 0, 0.1665]], "relaxed_in": "r²SCAN+rVV10", "starting_structure": "a calculated one from the Alexandria database"}, "values": {"plasma_frequency_eV": 2.6, "rms_fermi_velocity_1e5_m_per_s": 5.91, "resistivity_times_mean_free_path_1e-16_ohm_m2": 43.6, "lowest_plasma_frequency_eV": 2.4, "highest_plasma_frequency_eV": 2.75, "resistivity_times_mean_free_path_along_best_axis_1e-16_ohm_m2": 38.8, "resistivity_times_mean_free_path_along_worst_axis_1e-16_ohm_m2": 51.7}, "ground_state": {"method": "r²SCAN+rVV10", "program": "dft", "energy_above_hull_meV_per_atom": 0, "magnetic_order": "none"}, "notes_on_the_results": {"notes": ["The plasma frequency is 2.75 eV along b, 2.64 at 16° from the normal to the ab plane and 2.40 at 16° from a, with a root mean square of 2.60. On their own k-mesh, these sums have 0.24 states per eV and atom at the Fermi level.", "The resistivity times λ is 38.8 × 10⁻¹⁶ Ω m² along b, 42.3 at 10° from the normal to the ab plane and 51.7 at 10° from a, with a harmonic mean of 43.6."]}, "run_times": {"this_property": ["r²SCAN+rVV10 single point with band energies, 7 runs (12 atoms, 135 k-points): from 19 s (bands at 60 k-points) to 97 s (bands at 1,171 k-points) on 16 vCPUs (AMD EPYC), summing to 5.4 min.", "BoltzTraP2, band interpolation and Boltzmann transport, 4 runs (12 atoms, 3 bands): from 3 s (60 irreducible k-points) to 9 s (1,171 irreducible k-points) on 4 vCPUs (AMD EPYC), summing to 19 s.", "Together these used 87 vCPU-minutes."]}}